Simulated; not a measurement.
{"property": "capture of carriers at a defect's level", "host": "β-Si₃N₄", "formula": "Si3N4", "space_group": "P6_3/m", "defect": "C on a site of N", "symbol": "C_N", "level": "(+1/0)", "lies_on": "site 1 of N's 2 kinds (3 Si at a mean 1.73 Å in the crystal)", "series": ["Capture at the levels of C_N in β-Si₃N₄", "Capture at the (+1/0) level of C_N in β-Si₃N₄, alone and with a neighbouring defect", "Capture at the (+1/0) level of defects on a site of N in β-Si₃N₄", "Capture at the (+1/0) level of C on an anion's site, in several hosts"], "method": "Every value is calculated by DFT, and not measured, in our plane-wave PAW DFT code. Each is under its method's name: the screened hybrid HSE06; DD-r²SCAN, which is r²SCAN with a share of 1/ε∞ = 0.248 of unscreened exact exchange; the middle-range hybrid HISS; or plain r²SCAN, whose gap is too narrow. The cell has 168 sites, on r²SCAN's lattice, with one mean-value k-point and smooth cutoffs centred on 480 eV (HSE06 and HISS) and 510 eV (DD-r²SCAN and r²SCAN). Each charge's start came from a search of many sites, shapes and spins in r²SCAN and HSE06, on an earlier build. HSE06 relaxed those starts. To find two states that a downhill path joins, one charge's structure is then given the other charge and relaxed. Each method relaxed both states at those spins, and followed each along the line through the minima, with closed shells kept unpolarised. Lower electronic states were searched for at both minima's structures, and not at the other points. The points take a looser SCF tolerance than the default, which moved a test's energy by under 0.2 meV. Where the carrier leaves its orbital on the defect, the difference of the two curves is extended as a straight line. Levels have Kumagai and Oba's correction (Phys. Rev. B 89, 195205), and count from that method's own band edges. The ions beyond the cell are added, as a second vibration that a point charge displaces, to the relaxation energies, Huang–Rhys factors, light, barriers and cross-sections. Cross-sections follow Alkauskas, Yan and Van de Walle (Phys. Rev. B 90, 075202), on each method's anharmonic curves. All take HSE06's electron–phonon coupling with the bands within 26 meV of the edge, uncorrected for the cell's charge, and a point charge's Sommerfeld factor at HSE06's harmonic mean mass. That analysis is by our own code. There is no spin–orbit coupling, dispersion term, vibrational entropy or narrowing of the gap by vibrations.", "lab_check": {"result": "This kind missed most of the marks that were set before it was compared with measurements. Only its levels passed. The figures are HSE06's, mostly for Si, Ge and GaN, and no gate oxide or silicon nitride was checked.", "levels": "Passed in HSE06 and DD-r²SCAN, and missed in the other two. 55 of 57 were found, and missed by 0.13 eV on average (10% of the gap), and by up to 0.67. DD-r²SCAN's missed by 0.13, HISS's by 0.18 and r²SCAN's by 0.28. Differences within a host missed by 0.14 eV, which is 90% of their mean size, though those over 0.2 eV had the right sign in 93% of pairs. The only three in oxides (Ga₂O₃ and ZnO) were all about 0.4 eV too shallow (34 to 71% of their depth). HSE06's gaps of GaN and AlN are 8% too narrow, and the other hybrids' 5 to 16% too wide. Oxides' gaps may be further off.", "relaxation_energies": "Missed. 20 were too large by 0.17 eV on average (53% of the measured mean), as an offset and not a factor, and the other hybrids' were larger still. In GaN about 0.07 eV of that comes from how the measured ones are defined. Changes within a host were good to 28%, and those over 0.1 eV had the right sign in 96% of pairs. Ten phonon energies were 37% too low, largely as they leave out the ions beyond the cell.", "light": "Missed. All 16 energies were too low, by 0.45 eV on average (17%; DD-r²SCAN's missed by 12% and HISS's by 11%) and by up to 1.3 in ZnO, though changes over 0.2 eV within a host all had the right sign. Ten widths in GaN were within 11% on average, but their order was unreliable.", "cross_sections": "Missed badly. 30 of 44 got a value. The 16 that release under three times their relaxation energy were off by a median factor of 10, and by up to 10⁵. The other 14 were off by a median factor of about 6,000, and by up to 10¹⁰ or more, nearly all too low, as were all 7 at attractive centres.", "barriers": "Missed. The cross-sections' own had a value for only 11, which missed by 0.02 eV on average, or as much as their size. Of the 16 classical barriers on the curves, 8 were under 0.1 eV, and the rest were 0.12 to 2.3 eV. So a high barrier or a small cross-section here doesn't show that the real capture is slow."}, "known_error": "A random sample, of 69 levels of 25 defects, was repeated in HSE06 in a cell about twice as large, at one k-point. In gaps over 2 eV the levels moved by 0.3% of the gap on average, the relaxation energies by 1.5% of their mean and the barriers by 5% of theirs. In narrower gaps those were 1.3%, 7% and 27%, the last mostly in a few cases. Cross-sections typically moved under twofold, but at worst by over 10⁵ (in Ge). By the later, fuller set of those repeats, about one in nine distances between the minima, and one in seven Huang–Rhys factors, moved by 10% or more. Searching 26 crossings in all coordinates changed their barriers by about 20% of their mean, and lowered 5 by over 0.1 eV. In a small cell, VASP's HSE06 repeated 172 sums of the two relaxation energies to 0.3% of their mean in the wider gaps, and to 0.5% in the narrower. In one more it ended in another electronic state, and was 55% higher. A barrier that rests on an extended curve is rough. Searching 61 defects again, with three times the random moves, found a lower state at 7 of their 183 stable charges (4%).", "definitions": "Q is the mass-weighted distance along the straight line from the higher charge's minimum (x = 0) to the lower's (x = 1). A charge's relaxation energy is its energy at the other's structure above its own minimum. Its phonon energy is from the cell's curvature along Q about that minimum, and its Huang–Rhys factor counts the phonons in its relaxation. A barrier on the curves is the least classical energy at which the two states meet, with the carrier at its band's edge. Tunnelling or a crossing off the line can make a real activation energy far lower, and a repulsive centre's field adds to it. Marcus's is (released − λ)²/4λ, for the mean relaxation energy λ, where the two are within twofold. A capture is inverted if it releases more than the final charge's relaxation energy. Light's energies are vertical ones, between the level and that band's edge. They're given where they lie in the gap and both charges keep the carrier on the defect, and don't show that it glows. A width is at half height, for a Gaussian. It takes one vibration along the line for all those in the cell, and so is narrower than they would give wherever soft and stiff ones both take part. A cross-section is for direct capture by many phonons alone, into one final structure, and is the coefficient over √(3kT/m), with the density-of-states mass. It leaves out capture through excited or hydrogen-like states, other vibrations, Auger capture and light, so a real one can be far larger. The carrier is taken to be in its band, though many oxides trap holes by themselves. A host's atom between the sites, with an empty site beside it, has sometimes just swung aside by about 1 Å, with its bonds whole. A small v is a vacancy.", "notes_with_values_in_HSE06_unless_they_name_another_method": ["Some of these results are doubtful; see the notes after them."], "band_gap_eV": {"HSE06": 5.77, "DD-r²SCAN": 6.95, "HISS": 6.62, "r²SCAN": 4.99}, "level_above_valence_band_eV": {"HSE06": 1.13, "DD-r²SCAN": 1.37, "HISS": 1.41, "r²SCAN": 0.31}, "distance_between_the_minima_u½Å": {"HSE06": 3.45, "DD-r²SCAN": 3.39, "HISS": 3.46, "r²SCAN": 3.31}, "longest_move_of_an_atom_Å": {"HSE06": 0.63, "DD-r²SCAN": 0.62, "HISS": 0.63, "r²SCAN": 0.6}, "part_of_each_relaxation_energy_from_ions_beyond_the_cell_eV": 0.21, "states": [{"charge": 1, "net_spin_μB": 0, "structure_in_HSE06": "One C lies 0.63 Å from a 3-fold site of N, with 1 N at 1.67 Å and 3 Si at 1.90 Å.", "relaxation_energy_eV": {"HSE06": 1.25, "DD-r²SCAN": 1.2, "HISS": 1.35, "r²SCAN": 0.77}, "phonon_energy_meV": {"HSE06": 72, "DD-r²SCAN": 67, "HISS": 74, "r²SCAN": 60}, "Huang_Rhys_factor": {"HSE06": 16.0, "DD-r²SCAN": 16.0, "HISS": 17.0, "r²SCAN": 11.0}}, {"charge": 0, "net_spin_μB": 1, "structure_in_HSE06": "One C lies on a 3-fold site of N, with 3 Si at 1.81 Å.", "relaxation_energy_eV": {"HSE06": 3.49, "DD-r²SCAN": 3.74, "HISS": 3.96, "r²SCAN": 3.37}, "phonon_energy_meV": {"HSE06": 44, "DD-r²SCAN": 47, "HISS": 48, "r²SCAN": 45}, "Huang_Rhys_factor": {"HSE06": 76.0, "DD-r²SCAN": 77.0, "HISS": 80.0, "r²SCAN": 72.0}}], "electron_capture": {"reaction": "C_N(+1) + e⁻ → C_N(0)", "centre": "attractive", "energy_released_eV": {"HSE06": 4.64, "DD-r²SCAN": 5.58, "HISS": 5.22, "r²SCAN": 4.68}, "barrier_rests_on_an_extended_curve_in": "r²SCAN", "barrier_on_the_curves_eV": {"DD-r²SCAN": "not found, as the level stops moving", "r²SCAN": "0.2 to 0.5, by where the extension begins"}, "emitted_light_eV": {"HSE06": 1.15, "DD-r²SCAN": 1.84, "HISS": 1.26, "r²SCAN": 1.31}, "its_width_at_0_K_eV": {"HSE06": 0.77, "DD-r²SCAN": 0.91, "HISS": 0.85, "r²SCAN": 0.89}, "absorbed_light_that_frees_the_carrier_eV": {"DD-r²SCAN": 6.78, "HISS": 6.57}, "doubts_on_the_cross_section": "With the coupling at C_N(+1) instead, HSE06 gives 9.7e-17 cm². An attractive centre often captures much faster through its hydrogen-like states.", "direct_multiphonon_cross_section_at_300_K_cm²": {"HSE06": 2.8e-15, "HISS": 1.9e-15}, "its_range_among_the_hybrids_in_decades": 0.2, "in_HSE06": {"coupling_eV_per_u½Å": 0.073, "coupling_taken_at": "C_N(0)", "Sommerfeld_factor_at_300_K": 14.0, "coefficient_at_300_K_cm³_per_s": 3.8e-08, "cross_section_cm²": {"150 K": 4.6e-15, "450 K": 2.6e-15}, "its_activation_energy_near_300_K_eV": -0.01}}, "hole_capture": {"reaction": "C_N(0) + h⁺ → C_N(+1)", "centre": "neutral", "energy_released_eV": {"HSE06": 1.13, "DD-r²SCAN": 1.37, "HISS": 1.41, "r²SCAN": 0.31}, "barrier_on_the_curves_eV": {"HSE06": 0.01, "DD-r²SCAN": 0.03, "HISS": 0.0}, "emitted_light_eV": {"DD-r²SCAN": 0.17, "HISS": 0.05}, "absorbed_light_that_frees_the_carrier_eV": {"HSE06": 4.62, "DD-r²SCAN": 5.11, "HISS": 5.37, "r²SCAN": 3.67}, "direct_multiphonon_cross_section_at_300_K_cm²": {"HSE06": 3.9e-14, "DD-r²SCAN": 2e-14, "HISS": 3.4e-14, "r²SCAN": 6.7e-17}, "its_range_among_the_hybrids_in_decades": 0.3, "in_HSE06": {"coupling_eV_per_u½Å": 0.033, "coupling_taken_at": "C_N(+1)", "Sommerfeld_factor_at_300_K": 1.0, "coefficient_at_300_K_cm³_per_s": 4.5e-07, "cross_section_cm²": {"150 K": 5.8e-14, "450 K": 3e-14}, "its_activation_energy_near_300_K_eV": -0.02}}, "agreement_between_methods": {"the_level_lies": {"in the gap's lower half": "HSE06, DD-r²SCAN, HISS and r²SCAN"}, "the_lower_barrier_on_the_curves_is": {"the hole's": "HSE06 and HISS"}, "the_electron's_capture_is": {"inverted": "HSE06, DD-r²SCAN, HISS and r²SCAN"}, "the_hole's_capture_is": {"not inverted": "HSE06 and r²SCAN", "inverted": "DD-r²SCAN and HISS"}, "range_of_λ_among_the_hybrids_as_percent_of_its_mean": 12}, "atoms_in_HSE06": {"orbital_that_takes_the_carrier": "By Löwdin's projections at x = 0.5 and one k-point, which can make like atoms differ, it has 56% on C1 (mostly p) and 21% on N1 (mostly p), and 1% on the half of the atoms that is furthest from the defect.", "bonds_and_near_distances_that_change_most_Å_from_+1_to_0": ["N1–C1 1.674 → 2.841", "Si5–N1 1.897 → 1.741", "Si4–N1 1.897 → 1.741", "Si6–N1 1.897 → 1.741", "Si2–C1 1.905 → 1.811", "Si1–C1 1.905 → 1.811"], "columns": "atom | place at x = 0, in Å from the defect's middle | move to x = 1, in Å | moments at x = 0 and 1, in μB | Bader charges likewise", "nearest_atoms": ["C1 | 0.00 0.00 0.00 | 0.00 0.00 -0.63 | 0.00 0.57 | -1.83 -2.29", "N1 | 0.00 0.00 1.67 | 0.00 0.00 0.53 | 0.00 0.06 | -1.93 -2.36", "Si1 | 1.67 0.73 -0.57 | -0.01 -0.01 -0.07 | 0.00 0.06 | 3.12 3.14", "Si2 | -0.20 -1.81 -0.57 | 0.00 0.01 -0.07 | 0.00 0.06 | 3.12 3.14", "Si3 | -1.46 1.08 -0.57 | 0.01 0.00 -0.07 | 0.00 0.06 | 3.12 3.14", "N2 | -1.54 2.08 0.83 | 0.09 -0.06 0.00 | 0.00 0.01 | -2.39 -2.39", "Si4 | -0.21 -1.81 2.20 | 0.00 0.08 0.05 | 0.00 0.01 | 3.16 3.19", "Si5 | 1.67 0.72 2.20 | -0.07 -0.04 0.05 | 0.00 0.01 | 3.16 3.19", "Si6 | -1.46 1.09 2.20 | 0.07 -0.04 0.05 | 0.00 0.01 | 3.16 3.19", "N3 | 0.00 0.00 -3.42 | 0.00 0.00 -0.06 | 0.00 0.06 | -2.38 -2.36"]}, "curves_in_HSE06": {"columns": "x | Q in u½Å | the cell's energy in eV above its own minimum, of C_N(+1) | of C_N(0). Brackets mark a point that the curve leaves out, as one charge's electrons are changing their state there or before it, and a dash one that wasn't obtained.", "points": ["-0.40 | -1.37 | 2.691 | –", "-0.33 | -1.12 | 1.463 | (5.623)", "-0.24 | -0.82 | 0.616 | 4.698", "-0.20 | -0.69 | 0.393 | 4.414", "0.00 | 0.00 | 0.000 | 3.284", "0.17 | 0.57 | 0.119 | 2.287", "0.33 | 1.15 | 0.342 | 1.401", "0.50 | 1.72 | 0.564 | 0.751", "0.67 | 2.30 | 0.750 | 0.322", "0.83 | 2.87 | 0.901 | 0.079", "1.00 | 3.45 | 1.042 | 0.000", "1.22 | 4.21 | 1.277 | 0.135", "1.47 | 5.06 | 1.686 | 0.598", "1.72 | 5.92 | 2.319 | 1.404", "1.97 | 6.81 | 3.241 | 2.611"]}, "host_crystal": {"primitive_cell_Å": ["0.0000 0.0000 -2.9061", "3.8027 -6.5865 0.0000", "-7.6055 0.0000 0.0000"], "supercell_matrix": [[0, 2, 1], [0, 1, -1], [-4, -1, 0]], "nearest_image_Å": 13.2, "means_over_directions_in_r²SCAN": {"optical_permittivity": 4.02, "static_permittivity": 7.75, "mean_longitudinal_optical_phonon_meV": 130}, "masses_of_one_band_and_valley_in_HSE06": {"electron": {"density_of_states": 0.71, "harmonic_mean": 0.47}, "hole": {"density_of_states": 1.0, "harmonic_mean": 0.96}}}, "notes_on_the_results": {"notes_with_values_in_HSE06_unless_they_name_another_method": ["At the other charge's structure C_N(+1) has a lower electronic state than the one whose values are given: by 0.06 eV in r²SCAN (net spin 0 μB).", "In HSE06, DD-r²SCAN, HISS and r²SCAN an atom moves by over 0.6 Å, so one straight vibration describes the change only roughly.", "In DD-r²SCAN the level stops moving along the line before it reaches the conduction band. An excited state, which an extended curve may follow, or other motions could still take it there, so this doesn't show that electrons are captured slowly.", "In r²SCAN the range of the electron's barrier includes an extension from a point at which two orbitals seem to mix, which tends to be too high."]}, "run_times": ["HSE06 relaxation and search for lower electronic states in our DFT code, 3 runs (168 atoms): 20 to 23 s each on one H200.", "HSE06 in our DFT code: both charges' relaxations, the points of both curves, and the searches for lower electronic states (168 atoms): 115 s on one H200.", "HSE06 relaxation of the perfect supercell, and band edges in the primitive cell, in our DFT code (168 atoms): 27 s on one H200.", "HSE06 electron–phonon couplings with the band edges in our DFT code (168 atoms): 93 s on one H200.", "DD-r²SCAN in our DFT code: both charges' relaxations, the points of both curves, and the searches for lower electronic states (168 atoms): 185 s on one H200.", "DD-r²SCAN relaxation of the perfect supercell, and band edges in the primitive cell, in our DFT code (168 atoms): 17 s on one H200.", "HISS in our DFT code: both charges' relaxations, the points of both curves, and the searches for lower electronic states (168 atoms): 215 s on one H200.", "HISS relaxation of the perfect supercell, and band edges in the primitive cell, in our DFT code (168 atoms): 37 s on one H200.", "r²SCAN in our DFT code: both charges' relaxations, the points of both curves, and the searches for lower electronic states (168 atoms): 296 s on 32 vCPUs (AMD EPYC).", "r²SCAN relaxation of the perfect supercell, and band edges in the primitive cell, in our DFT code (168 atoms): 12 s on 32 vCPUs (AMD EPYC)."]}